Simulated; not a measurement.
{"material": "amorphous Si₃₅Al₂₆Ca₂₃B₁₆ oxide", "family": "silicate glasses and oxynitrides", "design": {"base": "Si", "second": "Ca", "second_percent": 23, "third": "B", "third_percent": 16, "fourth": "Al", "fourth_percent": 26, "nitrogen": 0}, "nominal_atomic_percent": {"Al": 10.16, "B": 6.25, "Ca": 8.98, "O": 60.94, "Si": 13.67}, "method": "One cell of this glass, which learned potentials quenched from the melt and DFT then relaxed. One cell's values scatter about the glass's. Springs kept the hot anions from pairing. So fast a quench leaves more disorder than a real glass has, and the composition may really crystallise or unmix. VASP then calculated the cells in r²SCAN+rVV10 at one k-point, without spin. A cell counts as relaxed if no force is over 0.15 eV/Å. A learned potential proposes how the ions follow a strain or a field, and directions in which it slides are pinned. That can leave one cell's modulus a fifth too high. The moduli are Voigt's averages, an upper bound. Neighbours are counted within 1.32 times the cation's usual distance to its three nearest anions, and their means are over the cations. The mean bond length averages each kind of bond's median. The formation energy is from the elements' crystals and molecules, whose runs had their own cutoff and k-meshes, with no correction. The electrons' responses are plain r²SCAN's. The spectrum is of independent electrons on a finer mesh, with the empty bands raised by HSE06's shift. Tauc's line is fitted where α is 30,000 to 200,000 per cm, and no gap is given where it ends well below the cells' lowest transitions. The index is at 633 nm, from ε∞ in a finite field, with that spectrum's dispersion.", "check_against_measurements": {"summary": "Against measurements on dense films and bulk glasses of oxides and oxynitrides, this method's mean error, and its root-mean-square error in a change, were: density 1% low and 5% (45 cases); Young's modulus 18% low and 21% (29 cases); index 1% high and 3% (34 cases); dielectric constant κ 3% low and 37% (76 cases); Tauc gap 13% low and 23% (31 cases, and 1 with no value). Over amorphous materials of all sorts, they were 1% high and 2% for 50 bond lengths, and 1% high and 13% for 53 coordination numbers. No formation energy or thermal conductivity was compared.", "properties": {"density": {"bar": "met", "least_change_taken_as_resolved": "12%"}, "Young's modulus": {"bar": "missed, with an error in a change of 21% (23% among films), against a bar of 11% and 64% for predicting no change", "least_change_taken_as_resolved": "26%"}, "refractive index": {"bar": "missed, with an error in a change of 4.1% among films, against a bar of 3.5% and 19% for predicting no change", "least_change_taken_as_resolved": "7%"}, "dielectric constant κ": {"bar": "missed, with an error in a change of 37% (45% among films), against a bar of 15% and 90% for predicting no change", "least_change_taken_as_resolved": "57%"}, "Tauc gap": {"bar": "missed, with an error in a change of 23%, against a bar of 9% and 39% for predicting no change", "least_change_taken_as_resolved": "26%"}, "mean bond length": {"bar": "missed, with an error in a change of 2.7% among films, against a bar of 2% and 22% for predicting no change", "least_change_taken_as_resolved": "4%"}, "mean coordination number": {"bar": "missed, with an error in a change of 13% (15% among films), against a bar of 10% and 69% for predicting no change", "least_change_taken_as_resolved": "17%"}}}, "atoms_in_the_cell": {"Al": 10, "B": 6, "Ca": 9, "O": 59, "Si": 13}, "density_g_per_cm3": 2.549, "youngs_modulus_gpa": 66.746, "mean_coordination": 4.5, "mean_bond_length_angstrom": 1.903, "formation_energy_ev_per_atom": -3.078, "static_dielectric_constant": 6.712, "refractive_index": 1.567, "tauc_gap_ev": 6.724, "bulk_modulus_gpa": 44.991, "shear_modulus_gpa": 26.64, "electronic_dielectric_constant": 2.423, "hse06_gap_between_levels_at_gamma_ev": 5.875, "failures": [], "structure_from_the_learned_potential": {"cubic_cell_side_angstrom": 10.958, "positions_angstrom": {"Al": [[9.589, 3.224, 9.418], [5.783, 2.53, 0.526], [1.399, 3.105, 9.465], [6.032, 10.884, 4.454], [9.754, 9.554, 8.704], [1.281, 4.356, 2.941], [10.224, 1.904, 2.851], [10.815, 0.563, 5.563], [5.846, 6.717, 8.398], [5.874, 10.748, 1.52]], "B": [[8.837, 5.203, 4.979], [5.59, 8.092, 3.893], [3.301, 9.894, 9.089], [4.998, 0.141, 7.136], [10.379, 3.187, 5.97], [2.05, 0.129, 0.109]], "Ca": [[0.678, 6.404, 9.114], [2.777, 1.082, 4.494], [8.883, 4.545, 1.793], [0.601, 10.062, 2.477], [8.589, 6.701, 10.08], [8.495, 7.798, 2.956], [6.699, 10.256, 9.403], [4.186, 1.82, 9.213], [7.505, 2.057, 6.298]], "O": [[6.188, 6.924, 4.33], [3.128, 10.906, 10.263], [6.366, 9.192, 3.846], [2.173, 9.895, 8.267], [6.119, 9.224, 0.798], [10.35, 6.058, 0.326], [7.848, 5.61, 5.876], [2.929, 3.92, 9.036], [4.515, 10.394, 8.312], [9.997, 0.671, 1.556], [8.64, 2.362, 3.498], [10.072, 7.879, 8.913], [4.733, 10.841, 5.81], [1.805, 1.581, 8.664], [0.749, 3.323, 6.286], [10.76, 3.512, 2.505], [0.757, 10.635, 10.815], [4.076, 2.587, 0.678], [0.314, 0.997, 3.912], [6.25, 7.513, 6.938], [8.927, 5.712, 3.741], [7.275, 6.874, 1.09], [6.137, 1.83, 4.347], [2.203, 0.809, 1.321], [7.102, 0.394, 2.602], [5.958, 3.316, 9.923], [4.297, 8.097, 3.474], [4.326, 5.964, 8.221], [1.476, 0.557, 6.269], [8.258, 8.171, 5.404], [8.306, 9.689, 7.666], [1.845, 5.621, 7.242], [8.452, 4.189, 10.46], [0.041, 4.106, 8.983], [10.735, 10.828, 8.037], [6.755, 3.007, 1.885], [3.329, 3.974, 6.413], [9.658, 4.237, 5.517], [1.6, 5.014, 4.521], [3.579, 8.641, 9.73], [9.825, 1.949, 6.114], [8.163, 3.056, 8.319], [1.39, 5.826, 2.075], [5.807, 1.155, 7.58], [2.963, 9.064, 1.435], [9.945, 10.03, 5.461], [10.176, 1.807, 10.151], [1.708, 7.315, 0.066], [10.711, 8.033, 2.015], [1.562, 3.061, 0.231], [6.378, 7.776, 9.725], [4.515, 7.097, 0.575], [2.472, 2.997, 2.776], [2.348, 9.947, 3.813], [5.969, 0.829, 0.104], [7.026, 5.46, 8.719], [9.145, 10.313, 10.245], [4.594, 10.732, 2.808], [7.475, 10.835, 5.517]], "Si": [[3.268, 4.887, 7.807], [3.192, 8.002, 0.202], [1.805, 4.518, 5.976], [0.504, 6.822, 1.221], [6.049, 7.666, 0.392], [3.548, 9.436, 2.93], [7.099, 7.039, 5.692], [7.155, 1.955, 3.076], [1.324, 0.246, 7.861], [7.265, 4.003, 9.313], [10.194, 0.411, 10.921], [2.597, 2.435, 1.267], [8.483, 9.687, 6.037]]}}, "structure_relaxed_by_dft": {"cubic_cell_side_angstrom": 10.93, "positions_angstrom": {"Al": [[9.558, 3.205, 9.377], [5.771, 2.535, 0.523], [1.402, 3.087, 9.425], [6.001, 10.846, 4.428], [9.72, 9.518, 8.683], [1.272, 4.363, 2.931], [10.186, 1.919, 2.854], [10.793, 0.568, 5.55], [5.83, 6.727, 8.384], [5.849, 10.722, 1.516]], "B": [[8.845, 5.191, 4.961], [5.567, 8.053, 3.891], [3.306, 9.861, 9.076], [4.987, 0.149, 7.107], [10.395, 3.19, 5.954], [2.04, 0.113, 0.128]], "Ca": [[0.663, 6.376, 9.077], [2.776, 1.092, 4.477], [8.853, 4.567, 1.77], [0.573, 10.05, 2.499], [8.562, 6.69, 10.051], [8.47, 7.804, 2.947], [6.684, 10.221, 9.381], [4.187, 1.794, 9.198], [7.481, 2.071, 6.255]], "O": [[6.162, 6.878, 4.324], [3.121, 10.868, 10.252], [6.355, 9.15, 3.832], [2.173, 9.846, 8.254], [6.085, 9.188, 0.822], [10.316, 6.04, 0.315], [7.84, 5.574, 5.86], [2.932, 3.897, 9.007], [4.514, 10.383, 8.3], [9.953, 0.688, 1.564], [8.609, 2.349, 3.539], [10.033, 7.844, 8.876], [4.715, 10.801, 5.786], [1.807, 1.559, 8.643], [0.808, 3.302, 6.248], [10.718, 3.525, 2.499], [0.743, 10.593, 10.809], [4.068, 2.571, 0.693], [0.316, 1.022, 3.907], [6.232, 7.497, 6.914], [8.917, 5.718, 3.724], [7.261, 6.842, 1.106], [6.087, 1.827, 4.326], [2.194, 0.797, 1.341], [7.078, 0.391, 2.598], [5.931, 3.317, 9.891], [4.268, 8.072, 3.486], [4.303, 5.986, 8.25], [1.482, 0.537, 6.249], [8.242, 8.14, 5.389], [8.28, 9.667, 7.641], [1.848, 5.614, 7.227], [8.427, 4.18, 10.418], [0.042, 4.08, 8.939], [10.706, 10.783, 8.016], [6.764, 3.003, 1.869], [3.38, 4.015, 6.388], [9.702, 4.256, 5.492], [1.613, 5.034, 4.5], [3.604, 8.611, 9.717], [9.821, 1.959, 6.118], [8.131, 3.048, 8.276], [1.391, 5.827, 2.056], [5.78, 1.184, 7.539], [2.949, 9.03, 1.435], [9.918, 10.011, 5.419], [10.115, 1.779, 10.111], [1.694, 7.3, 0.043], [10.674, 8.032, 1.993], [1.55, 3.03, 0.217], [6.376, 7.767, 9.716], [4.503, 7.046, 0.586], [2.449, 2.995, 2.778], [2.32, 9.927, 3.814], [5.958, 0.83, 0.098], [7.0, 5.458, 8.684], [9.114, 10.247, 10.24], [4.578, 10.697, 2.814], [7.446, 10.81, 5.49]], "Si": [[3.276, 4.895, 7.802], [3.187, 7.963, 0.204], [1.84, 4.524, 5.947], [0.495, 6.818, 1.203], [6.032, 7.633, 0.41], [3.519, 9.405, 2.934], [7.085, 7.002, 5.677], [7.128, 1.956, 3.076], [1.326, 0.224, 7.839], [7.237, 3.999, 9.272], [10.153, 0.396, 10.904], [2.582, 2.425, 1.271], [8.458, 9.665, 6.011]]}}, "run_times": ["melt and quench on the learned potential PET-MAD-S 1.6 (with VASP's single points, to correct its pressure), 6 runs (97 to 102 atoms): 5,633 to 8,562 s each on 4 vCPUs (AMD EPYC).", "r²SCAN+rVV10 relaxation in VASP, 6 runs (97 to 102 atoms): 373 to 1,084 s each on 16 vCPUs (AMD EPYC, Intel Xeon).", "r²SCAN response to a field in VASP, 4 runs (97 to 100 atoms): 844 to 1,570 s each on 16 vCPUs (Intel Xeon).", "r²SCAN response to a field in VASP (again, by damped steps, as the Born charges had missed their sum rule), 2 runs (97 to 100 atoms): 1,773 to 2,065 s each on 16 vCPUs (AMD EPYC).", "r²SCAN+rVV10 force constants in VASP, 4 runs (97 to 100 atoms): 592 to 846 s each on 16 vCPUs (AMD EPYC, Intel Xeon).", "r²SCAN+rVV10 elastic constants in VASP, 6 runs (97 to 102 atoms): 744 to 1,489 s each on 16 vCPUs (AMD EPYC, Intel Xeon).", "HSE06 levels in VASP, 4 runs (97 to 100 atoms): 164 to 469 s each on 16 vCPUs (AMD EPYC).", "r²SCAN optical spectrum in VASP, 4 runs (97 to 100 atoms): 510 to 711 s each on 16 vCPUs (AMD EPYC, Intel Xeon)."]}